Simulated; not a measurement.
{"formula": "RbNaZn2P2", "space_group": "P-3m1", "property": "point defect", "of": {"defect": "Zn on Na's site"}, "method": {"name": "DD-RSH-CAM supercell at one k-point, with the atoms held where r²SCAN left them after a search in PBEsol, and corrected for its size", "program": "VASP 6.6.1, with our DFT code for the band gap and the permittivities, and pydefect 0.10.1 for the correction"}, "notes": ["Charges from +1 to −1 were calculated, in a supercell of 54 atoms whose images lie 11.9 Å apart. There, at one mean-value k-point, away from Γ, VASP relaxed 13 defect structures with PBEsol, and then, with r²SCAN, the best at each charge that the defect held. A relaxation stops, often at its first step in the second functional, once it is predicted to gain under 4 meV more in the first or 8 meV in the second, and that gain is counted. One that runs out of steps may have up to 50 meV left. The size correction (after Kumagai and Oba) uses a static permittivity of 8.8 to 13.1 by axis.", "VASP then ran DD-RSH-CAM on four of the defect's structures and on the perfect cell, with the atoms held. Those are the states that were stable in r²SCAN or might become so, and the hybrid hasn't tested any other charge. The valence-band top is the perfect cell's highest level, moved by r²SCAN's step from its k-point to the true top, and the gap of 1.8 eV is DD-RSH-CAM's by our DFT code. DD-RSH-CAM's share of exact exchange falls from 100% at short range to 14% at long range, which is the inverse of the crystal's electronic permittivity, and is half way between at 0.4 Å.", "Only the nearest neighbours are listed, so longer bonds may be left out.", "The remaining notes are on the crystal's structure and ground state.", "The gap in r²SCAN is typically 20 to 30% too narrow, by our tests."], "caution": "Some of these results are doubtful; see the notes after them.", "structure": {"cell": {"a": 4.046, "c": 9.678}, "sites": [["Rb", "1a", 0, 0, 0], ["Na", "1b", 0, 0, 0.5], ["Zn", "2d", "1/3", "2/3", 0.2854], ["P", "2d", "1/3", "2/3", 0.7206]], "relaxed_in": "r²SCAN", "starting_structure": "a calculated one from the Open Quantum Materials Database"}, "values": {"host_band_gap_eV": 1.82, "stable_charges": [1, 0, -1], "transition_levels": [{"charges": "+1/0", "above_valence_band_eV": 1.27, "below_conduction_band_eV": 0.55}, {"charges": "0/-1", "above_valence_band_eV": 1.28, "below_conduction_band_eV": 0.54}]}, "ground_state": {"method": "r²SCAN", "program": "our DFT code", "energy_above_hull_meV_per_atom": 0, "magnetic_order": "none"}, "notes_on_the_results": {"notes": ["As the Fermi level rises through the gap, the defect's charge goes from +1 to 0, then −1. (+1/0) lies 1.27 eV above the valence-band top and 0.55 eV below the conduction-band bottom. (0/−1) lies 1.28 eV above the valence-band top and 0.54 eV below the conduction-band bottom.", "Counting from the valence-band top, the study from r²SCAN's energies, in HSE06's gap of 1.6 eV, has (+1/0) at 0.91 eV; (0/−1) unsettled at 1.22 eV. That puts (+1/0) 0.70 eV below HSE06's conduction-band bottom. That study's energy at a charge of 0 isn't plain r²SCAN's, whose self-interaction tends to spread a carrier. The trapped electron's energy is taken from its orbital, as calculated in the same structure without that carrier. Not all of that study's levels are settled.", "At a charge of +1, it has 4 P at 2.38 to 3.36 Å, 4 Zn at 2.63 to 3.29 Å and 3 Na at 3.12 to 3.76 Å, where Na had 6 Zn at 3.13 Å, 6 P at 3.16 Å and 6 Na at 4.05 Å (of which 3 Na are now 4.70 to 5.17 Å away, 2 Zn are now 3.83 to 3.88 Å away and 2 P are now 4.01 to 4.06 Å away), and lies 1.1 Å off the site. At a charge of 0, with one unpaired electron and 44% of the atoms' spin on one Zn, it has 4 P at 2.66 to 3.29 Å, 4 Zn at 2.76 to 3.10 Å and 3 Na at 3.45 to 3.82 Å, where Na had 6 Zn at 3.13 Å, 6 P at 3.16 Å and 6 Na at 4.05 Å (of which 3 Na are now 4.40 to 4.67 Å away, 2 Zn are now 3.46 to 3.53 Å away and 2 P are now 3.66 Å away), and lies 0.7 Å off the site. At a charge of −1, it has 6 Zn at 2.91 to 3.14 Å, 6 P at 3.20 to 3.32 Å and 6 Na at 3.88 to 4.11 Å, where Na had 6 Zn at 3.13 Å, 6 P at 3.16 Å and 6 Na at 4.05 Å.", "With self-interaction taken out, the study in r²SCAN traps an electron 0.70 eV from the conduction-band bottom, at a charge of 0. Methods can differ by half an eV or more on such a carrier, even on one structure.", "The charge 0 is stable by only 0.01 eV, which is within this method's error, so it may not be stable at all."], "on_the_method": {"known_error": "This sort of defect wasn't checked systematically, but donors' levels deeper than 0.1 eV were 0.4 eV from measured ones on average, and anion vacancies' 0.2 eV."}}, "run_times": {"this_property": ["Our DFT code, r²SCAN DFPT permittivity and Born charges with their ground state (6 atoms, 243 k-points, 576-point k-mesh for the density and further k-points of its own for the field's response): 46 s on 16 vCPUs (Intel Xeon).", "Our DFT code, RPA@r²SCAN dielectric matrix at one q-point with its ground state (6 atoms, 4 k-points, 1,232 empty bands, 150 eV screening cutoff): 7 s on 16 vCPUs (Intel Xeon).", "Our DFT code, DD-RSH-CAM single point (6 atoms, 144 k-points): 35 s on 16 vCPUs (Intel Xeon).", "Our DFT code, DD-RSH-CAM's screened stand-in single point with band energies (6 atoms, 144 k-points, bands at 4 k-points): 80 s on 16 vCPUs (Intel Xeon).", "Our DFT code, r²SCAN single point (6 atoms, 72 k-points): 6 s on 4 vCPUs (Intel Xeon).", "Our DFT code, HSE06 single point with band energies (6 atoms, 144 k-points, bands at 4 k-points): 75 s on 16 vCPUs (Intel Xeon).", "Our DFT code, r²SCAN single point with band energies (6 atoms, 144 k-points, bands at 4 k-points): 6 s on 4 vCPUs (Intel Xeon).", "Our DFT code, r²SCAN DFPT Γ-point phonons, permittivity and Born charges with their ground state (6 atoms, 243 k-points, 576-point k-mesh for the density and further k-points of its own for the field's response): 56 s on 16 vCPUs (Intel Xeon).", "pydefect, finite-size charge corrections, 16 runs: 1 to 4 s each on 4 vCPUs (AMD EPYC), summing to 33 s.", "Its runs, timed or not, include those on the perfect crystal, and the semilocal search for the defect's structures."]}}